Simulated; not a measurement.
{"formula": "CsLiCl2", "space_group": "C2/c", "property": "infrared spectrum", "method": {"name": "r²SCAN+rVV10, from the harmonic vibrations at Γ and the Born charges, with the response to a field in r²SCAN", "program": "dft", "known_error": "In our tests of r²SCAN on 200 measured infrared and Raman lines of 41 crystals, half of the frequencies were within 1.6% and nine in ten within 7%, soft ones worst, but no intensity was compared with a measurement."}, "notes": ["By symmetry, the optical modes are 11Ag + 13Bg, seen in Raman spectra alone; and 10Au + 11Bu, seen in infrared spectra alone.", "Only a few kinds of bond are examined in naming a mode's motion, so it may also stretch others.", "The lines are at their harmonic, transverse frequencies. Stability away from Γ wasn't calculated. Intensities are areas, averaged over directions and for a mole of the formula as it's written. A relative one has the largest as 100, and is null where symmetry forbids the line. Brackets give the direction of the field that is absorbed. Only the main shares of the kinetic energy are given.", "The remaining notes are on the crystal's structure and ground state.", "The gap of a halide in r²SCAN+rVV10 is typically 25 to 35% too narrow, by our tests."], "caution": "Some of these results are doubtful; see the notes after them.", "values": {"infrared_active_lines": 21, "strongest_line_cm-1": 358, "its_intensity_km_per_mol": 147, "total_intensity_km_per_mol": 645, "highest_polar_longitudinal_frequency_cm-1": 437, "lines": [{"frequency_cm-1": 41, "symmetry": "Bu (⊥ b)", "relative_intensity": 0, "raman_active": false, "kinetic_energy": "Cs 90%"}, {"frequency_cm-1": 42, "symmetry": "Bg", "relative_intensity": null, "raman_active": true, "kinetic_energy": "Cs 88%"}, {"frequency_cm-1": 42, "symmetry": "Au (∥ b)", "relative_intensity": 0, "raman_active": false, "kinetic_energy": "Cs 87%"}, {"frequency_cm-1": 50, "symmetry": "Ag", "relative_intensity": null, "raman_active": true, "kinetic_energy": "Cs 86%"}, {"frequency_cm-1": 51, "symmetry": "Bg", "relative_intensity": null, "raman_active": true, "kinetic_energy": "Cs 94%"}, {"frequency_cm-1": 54, "symmetry": "Ag", "relative_intensity": null, "raman_active": true, "kinetic_energy": "Cs 96%"}, {"frequency_cm-1": 58, "symmetry": "Bg", "relative_intensity": null, "raman_active": true, "kinetic_energy": "Cs 89%"}, {"frequency_cm-1": 62, "symmetry": "Ag", "relative_intensity": null, "raman_active": true, "kinetic_energy": "Cs 94%"}, {"frequency_cm-1": 64, "symmetry": "Au (∥ b)", "relative_intensity": 0, "raman_active": false, "kinetic_energy": "Cs 94%"}, {"frequency_cm-1": 66, "symmetry": "Ag", "relative_intensity": null, "raman_active": true, "kinetic_energy": "Cl 84%"}, {"frequency_cm-1": 68, "symmetry": "Bg", "relative_intensity": null, "raman_active": true, "kinetic_energy": "Cl 89%"}, {"frequency_cm-1": 74, "symmetry": "Au (∥ b)", "relative_intensity": 15, "raman_active": false, "kinetic_energy": "Cl 70%, Cs 29%"}, {"frequency_cm-1": 75, "symmetry": "Bu (⊥ b)", "relative_intensity": 0, "raman_active": false, "kinetic_energy": "Cl 98%"}, {"frequency_cm-1": 77, "symmetry": "Bu (⊥ b)", "relative_intensity": 21, "raman_active": false, "kinetic_energy": "Cl 58%, Cs 36%"}, {"frequency_cm-1": 86, "symmetry": "Bg", "relative_intensity": null, "raman_active": true, "kinetic_energy": "Cl 86%"}, {"frequency_cm-1": 88, "symmetry": "Bu (⊥ b)", "relative_intensity": 26, "raman_active": false, "kinetic_energy": "Cl 59%, Cs 36%"}, {"frequency_cm-1": 90, "symmetry": "Au (∥ b)", "relative_intensity": 10, "raman_active": false, "kinetic_energy": "Cl 80%, Cs 17%"}, {"frequency_cm-1": 96, "symmetry": "Ag", "relative_intensity": null, "raman_active": true, "kinetic_energy": "Cl 95%"}, {"frequency_cm-1": 98, "symmetry": "Bu (⊥ b)", "relative_intensity": 2, "raman_active": false, "kinetic_energy": "Cl 83%"}, {"frequency_cm-1": 105, "symmetry": "Bg", "relative_intensity": null, "raman_active": true, "kinetic_energy": "Cl 88%"}, {"frequency_cm-1": 114, "symmetry": "Au (∥ b)", "relative_intensity": 0, "raman_active": false, "kinetic_energy": "Cl 88%"}, {"frequency_cm-1": 117, "symmetry": "Ag", "relative_intensity": null, "raman_active": true, "kinetic_energy": "Cl 93%"}, {"frequency_cm-1": 118, "symmetry": "Bg", "relative_intensity": null, "raman_active": true, "kinetic_energy": "Cl 88%"}, {"frequency_cm-1": 123, "symmetry": "Au (∥ b)", "relative_intensity": 0, "raman_active": false, "kinetic_energy": "Cl 94%"}, {"frequency_cm-1": 124, "symmetry": "Bu (⊥ b)", "relative_intensity": 4, "raman_active": false, "kinetic_energy": "Cl 96%"}, {"frequency_cm-1": 144, "symmetry": "Ag", "relative_intensity": null, "raman_active": true, "kinetic_energy": "Cl 93%"}, {"frequency_cm-1": 145, "symmetry": "Bu (⊥ b)", "relative_intensity": 8, "raman_active": false, "kinetic_energy": "Cl 92%"}, {"frequency_cm-1": 149, "symmetry": "Bg", "relative_intensity": null, "raman_active": true, "kinetic_energy": "Cl 92%"}, {"frequency_cm-1": 156, "symmetry": "Au (∥ b)", "relative_intensity": 0, "raman_active": false, "kinetic_energy": "Cl 97%"}, {"frequency_cm-1": 156, "symmetry": "Bg", "relative_intensity": null, "raman_active": true, "kinetic_energy": "Cl 94%"}, {"frequency_cm-1": 185, "symmetry": "Ag", "relative_intensity": null, "raman_active": true, "kinetic_energy": "Cl 98%"}, {"frequency_cm-1": 206, "symmetry": "Bu (⊥ b)", "relative_intensity": 5, "raman_active": false, "kinetic_energy": "Cl 95%"}, {"frequency_cm-1": 209, "symmetry": "Bg", "relative_intensity": null, "raman_active": true, "kinetic_energy": "Cl 97%"}, {"frequency_cm-1": 319, "symmetry": "Bg", "relative_intensity": null, "raman_active": true, "kinetic_energy": "Li 90%", "motion": "stretches Li–Cl"}, {"frequency_cm-1": 323, "symmetry": "Ag", "relative_intensity": null, "raman_active": true, "kinetic_energy": "Li 93%", "motion": "stretches Li–Cl"}, {"frequency_cm-1": 358, "symmetry": "Bu (⊥ b)", "relative_intensity": 100, "raman_active": false, "kinetic_energy": "Li 86%", "motion": "stretches Li–Cl"}, {"frequency_cm-1": 370, "symmetry": "Bu (⊥ b)", "relative_intensity": 47, "raman_active": false, "kinetic_energy": "Li 85%, Cl 15%", "motion": "stretches Li–Cl"}, {"frequency_cm-1": 375, "symmetry": "Au (∥ b)", "relative_intensity": 58, "raman_active": false, "kinetic_energy": "Li 92%", "motion": "stretches Li–Cl"}, {"frequency_cm-1": 382, "symmetry": "Bg", "relative_intensity": null, "raman_active": true, "kinetic_energy": "Li 83%, Cl 17%", "motion": "stretches Li–Cl"}, {"frequency_cm-1": 388, "symmetry": "Au (∥ b)", "relative_intensity": 7, "raman_active": false, "kinetic_energy": "Li 91%", "motion": "stretches Li–Cl"}, {"frequency_cm-1": 390, "symmetry": "Ag", "relative_intensity": null, "raman_active": true, "kinetic_energy": "Li 98%", "motion": "stretches Li–Cl"}, {"frequency_cm-1": 396, "symmetry": "Bu (⊥ b)", "relative_intensity": 81, "raman_active": false, "kinetic_energy": "Li 86%", "motion": "stretches Li–Cl"}, {"frequency_cm-1": 409, "symmetry": "Au (∥ b)", "relative_intensity": 55, "raman_active": false, "kinetic_energy": "Li 96%", "motion": "stretches Li–Cl"}, {"frequency_cm-1": 427, "symmetry": "Ag", "relative_intensity": null, "raman_active": true, "kinetic_energy": "Li 97%", "motion": "stretches Li–Cl"}, {"frequency_cm-1": 430, "symmetry": "Bg", "relative_intensity": null, "raman_active": true, "kinetic_energy": "Li 90%", "motion": "stretches Li–Cl"}]}, "structure": {"cell": {"a": 7.164, "b": 13.422, "c": 9.691, "beta": 97.26}, "sites": [["Cs", "8f", 0.2216, 0.0983, 0.4364], ["Li", "8f", 0.2409, 0.1974, 0.8665], ["Cl", "4e", 0, 0.3168, 0.25], ["Cl", "4e", 0, 0.8969, 0.25], ["Cl", "8f", 0.2004, 0.3677, 0.9081]], "relaxed_in": "r²SCAN+rVV10", "starting_structure": "a calculated one from the Materials Project"}, "ground_state": {"method": "r²SCAN+rVV10", "program": "dft", "energy_above_hull_meV_per_atom": 2, "magnetic_order": "none"}, "notes_on_the_results": {"notes": ["The second strongest line, at 396 cm⁻¹, is 81% as strong as the strongest, so a small error could make them change places.", "The Born charges, as means over directions and each element's atoms, are 1.29 for Cs, 0.97 for Li and −1.13 for Cl."]}, "run_times": {"this_property": ["r²SCAN+rVV10 finite-difference Γ-point phonons with their ground state (16 atoms, 24 k-points): 93 s on 16 vCPUs (Intel Xeon).", "r²SCAN DFPT permittivity and Born charges with their ground state (16 atoms, 24 k-points, further k-points of its own for the field's response): 13 s on 16 vCPUs (AMD EPYC).", "Together these used 28 vCPU-minutes."]}}